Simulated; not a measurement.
{"formula": "K2Te", "space_group": "Fm-3m", "property": "the gap in a hybrid made for molecules, with unscreened exchange at long range", "method": {"name": "a long-range corrected hybrid, starting from the crystal as relaxed in r²SCAN+rVV10", "program": "dft", "settings": {"hybrid": "LC-wPBE"}, "run_in": "LC-ωPBE", "as_run": ["The DFT code calculated the crystal as relaxed in r²SCAN+rVV10, with no atom moved, in LC-ωPBE, which has no exact exchange at short range and 100% at long range, on PBE."], "in_general": "CAM-B3LYP (Yanai et al., 2004) and LC-ωPBE (Vydrov and Scuseria, 2006) lack a crystal's screening. Spin–orbit coupling and zero-point motion are left out. Allowing for those, in our tests CAM-B3LYP's gaps were 1 to 3 eV too wide in semiconductors and main-group oxides, and LC-ωPBE's 4 to 5, reaching 5 and 7 with partly filled d shells. CAM-B3LYP was within about 1 eV in alkali halides and alkaline-earth fluorides. The DFT code gives the levels and the moments. Our own scripts find the band edges, taking levels between the k-mesh's points from a like hybrid of shorter range.", "caveats": ["Spin–orbit coupling, which is left out, may narrow this gap. In our tests on 257 tellurides, pooled over methods from PBE and r²SCAN to hybrids and G₀W₀, it took 0.2 eV off the gap in the median, and up to 0.6."]}, "notes": ["The DFT code calculated the crystal as relaxed in r²SCAN+rVV10, with no atom moved, in LC-ωPBE, which has no exact exchange at short range and 100% at long range, on PBE."], "values": {"band_gap_by_LC-ωPBE_in_eV": 7.46}, "structure": {"cell": {"a": 8.12}, "sites": [["K", "8c", 0.25, 0.25, 0.25], ["Te", "4a", 0, 0, 0]], "relaxed_in": "r²SCAN+rVV10", "starting_structure": "a measured one from the Crystallography Open Database"}, "notes_on_the_results": {"notes": ["Band gap (LC-ωPBE): 7.46 eV, indirect, from L to Γ. The least direct gap is 7.50 eV, at Γ. Spin–orbit coupling, which is left out, may narrow this gap. In our tests on 257 tellurides, pooled over methods from PBE and r²SCAN to hybrids and G₀W₀, it took 0.2 eV off the gap in the median, and up to 0.6. r²SCAN+rVV10's own gap is 2.54 eV, and its least direct gap is 2.60 eV."]}, "run_times": {"this_calculation": ["LC-ωPBE single point (3 atoms, 4×4×4 k-mesh): 5 s on 16 vCPUs (AMD EPYC).", "The DFT code, double-range-separated hybrid single point with band energies (3 atoms, 4×4×4 k-mesh, bands at 1 k-point): 7 s on 16 vCPUs (AMD EPYC).", "Together these used 3.2 vCPU-minutes."]}}